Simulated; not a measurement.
{"what": "the O 1s XPS line, atom by atom", "series": ["the O 1s line in this stack, by the atom's bonds and depth, with typical atoms of the commonest and the most unlike bondings", "the core lines of SiO₂ on Si(001) (model 3) and of stacks of the same bonding, by the channel's share of Ge"], "stack": "SiO₂ on strained Si₀.₅Ge₀.₅(001)", "model": "The clean cell has 208 atoms and is 10.9 × 10.9 Å in the plane. It repeats 18 Å of Si₀.₅Ge₀.₅ and 12 Å of amorphous SiO₂, with no vacuum. In the plane the Si₀.₅Ge₀.₅ has r²SCAN's lattice constant of Si (a = 5.444 Å). The alloy is ordered, but its atoms that bond to the film's anions are all Si, and so are those that bear H. Its band edges are those of a 16-atom cell, which in r²SCAN lay within 0.06 eV (about 10% of the gap) of the mean of six random 64-atom ones. The film is one small, fully bonded network of about 2.2 g/cm³, which stands in for the glass. The channel's atoms with one, two and three bonds to O number 2, 5 and 2 at interface 1, and 2, 5 and 0 at interface 2. The cell has the bonds of a model of SiO₂ on Si(001). That is one of 48 networks that were annealed by switching bonds under a model of springs, with six H atoms on chosen sorts of site. The learned potential PET-MAD relaxed the lowest, and r²SCAN chose among eight for a low energy, a clean gap, a small field in the channel and a usual density. The cell was aged until 47 anneals and pushes with PET-MAD proposed nothing that r²SCAN put 0.01 eV lower. r²SCAN then relaxed its atoms and its period. A real interface has many local structures, and this is only one. The disorder of so small a cell leaves a built-in field of about 0.5 V/nm in the film, in HSE06, which shifts its levels with depth.", "method": "XPS binding energies by ΔSCF in VASP 6.6.1, with plane waves to 420 eV and PAW potentials, in the screened hybrid HSE06, the meta-GGA r²SCAN and the GGA PBEsol, each self-consistent. A binding energy is the total energy with one core electron taken from one atom, less the ground state's, with the atoms held. The valence electrons relax about the hole. The hole is spherical and has no spin, and the other core electrons are frozen, so there are no multiplets, spin–orbit splittings, satellites or widths. The structures were relaxed beforehand in our DFT code's HSE06. The runs have the one k-point (¼, ¼, ¼). The electron leaves the cell, and the hole's periodic images are removed by this study's own solution of Komsa and Pasquarello's model, with the layers' calculated optical permittivities. That leaves a lone hole at its nearest interface, with the thick layer on each side going on for ever, and with any layer of under 8.5 Å between them as it is. No layer has free carriers. The PAW files are Ge_d_GW, H, O and Si_GW. VASP's warning from BRMIX comes once, as a charged cell's run starts from neutral atoms' densities, and is harmless there. Where mixing didn't settle, a run went on by direct minimisation, and any error from FEXCP is that first try's.", "known_errors": "Against measurements, this study's HSE06 values (r²SCAN's at metals) were off on average by 0.32 eV (28.4%) in 55 shifts of atoms at interfaces or defects (with the right sign in 50 of the 51 of 0.3 eV or more), 0.33 eV (12.1%) in 16 shifts between layers (with the right sign in 16 of the 16 of 0.3 eV or more) and 0.42 eV (42% of a typical shift of 1 eV) in 38 lines counted from another element's or from a metal's Fermi level. Our marks are 25% with nine right signs in ten for each of the first two groups, and 0.5 eV for the third. By those, the first misses. Without GeO₂'s values, whose miss led us to change Ge's PAW file, the first group was 0.29 eV (26.6%) off, and the first misses. 49 more measured values have no calculated one. A measured peak's assignment to a bonding is itself often inferred, and some were measured on another shell, as Ga's and Ge's 3d. Of the shifts in the first two groups, O's 12 were 0.50 eV (32.1%) off. As a test of the frozen core, HSE06's shifts between gas molecules were set against all-electron ΔSCF in PySCF: O 1s was, on average over 15 shifts, 0.02 eV (1%) off. In r²SCAN, a cell of twice the area moved six shifts in three clean stacks by up to 0.04 eV (4% of a shift of 1 eV), and a 4 × 4 mesh of k-points by up to 0.01. A shift between two layers includes this model's interface dipole. Its error can only be judged from the band offsets, which have the functional's own error too. In our DFT code's HSE06 its barrier for electrons from Si₀.₅Ge₀.₅ into amorphous SiO₂, as a mean over its interfaces, is 0.70 eV (23%) under one laboratory's measurement.", "conventions": "A shift is positive where the binding energy is higher, and counts from a layer's mean line in the clean stack: O 1s from that of the amorphous SiO₂. A mean line is that of the layer's regular inner atoms, with their mean initial state and the mean screening of up to three of them. A shift's initial-state part is that of the core's Kohn–Sham level in the ground state, and its final-state part is the rest, which comes from how the hole is screened. Each binding energy is calculated as a difference from the same line in a gas, and put on an absolute scale by the measured O 1s at 539.9 eV in H₂O (as given in Huang, J. Chem. Theory Comput., 20, 7990, 2024). A shift uses no measured value. The valence edge of Si₀.₅Ge₀.₅ is its bulk's, at the layer's middle in the clean stack, in each functional's own bands, and a crystal's includes spin–orbit coupling. Its distance from this cell's last filled level is our DFT code's, with r²SCAN's for PBEsol. A measurement from the Fermi level is higher by that level's height over the edge. An IAO charge is an atom's charge in our DFT code's intrinsic atomic orbitals, in HSE06, without the hole. Atoms keep their numbers in the clean stack. A depth counts from the plane that divides two layers, which an interface's own atoms can lie on either side of. Both interfaces are strained Si₀.₅Ge₀.₅(001) under SiO₂.", "mean_lines": [{"line": "O 1s", "layer": "amorphous SiO₂", "inner_atoms": 28, "of_which_a_hole_counts_in_the_mean": 3, "shift_eV": "the zero", "O 1s binding energy from the valence edge of Si₀.₅Ge₀.₅, eV": {"HSE06": 532.85, "r²SCAN": 533.13, "PBEsol": 533.27}, "standard_deviation_of_their_initial_state_shifts_in_PBEsol_eV": 0.15, "slope_of_the_layer's_initial_state_shifts_along_z_in_PBEsol_eV_per_nm": 0.69, "part of the line that is screening by the other layers, in the continuum model, eV": -0.24}], "atoms_with_a_hole": [{"atom": "O208", "place": "0.4 Å into the Si₀.₅Ge₀.₅ from interface 1", "bonds_angstrom": {"Si99": 1.639, "Si98": 1.649}, "bond_angles_degrees": [142], "iao_charge": -0.88, "O 1s shift, eV": {"HSE06": -1.39, "r²SCAN": -1.37, "PBEsol": -1.35}, "parts_of_PBEsol's_shift_eV": {"initial_state": 0.07, "final_state": -1.42}}, {"atom": "O114", "place": "5.3 Å into the amorphous SiO₂ from interface 1", "bonds_angstrom": {"H115": 0.96, "Si124": 1.611}, "bond_angles_degrees": [121], "iao_charge": -0.86, "O 1s shift, eV": {"HSE06": -0.17, "r²SCAN": -0.18, "PBEsol": -0.24}, "parts_of_PBEsol's_shift_eV": {"initial_state": -0.59, "final_state": 0.35}}, {"atom": "O147", "place": "5.7 Å into the amorphous SiO₂ from interface 1", "bonds_angstrom": {"Si126": 1.609, "Si121": 1.613}, "bond_angles_degrees": [144], "iao_charge": -0.93, "O 1s shift, eV": {"HSE06": -0.01, "r²SCAN": 0.0, "PBEsol": 0.0}, "parts_of_PBEsol's_shift_eV": {"initial_state": -0.06, "final_state": 0.06}}, {"atom": "O180", "place": "5.4 Å into the amorphous SiO₂ from interface 2", "bonds_angstrom": {"Si119": 1.607, "Si132": 1.618}, "bond_angles_degrees": [136], "iao_charge": -0.92, "O 1s shift, eV": {"HSE06": -0.03, "r²SCAN": -0.04, "PBEsol": -0.04}, "parts_of_PBEsol's_shift_eV": {"initial_state": -0.04, "final_state": 0.0}}, {"atom": "O164", "place": "4.7 Å into the amorphous SiO₂ from interface 2", "bonds_angstrom": {"Si119": 1.607, "Si130": 1.618}, "bond_angles_degrees": [157], "iao_charge": -0.92, "O 1s shift, eV": {"HSE06": 0.15, "r²SCAN": 0.16, "PBEsol": 0.13}, "parts_of_PBEsol's_shift_eV": {"initial_state": 0.19, "final_state": -0.06}}], "agreement_of_the_functionals_on_those_shifts": {"margin": 0.1, "all methods": {"on_each_atom's_sign": {"agree": 3, "disagree": 0, "too_close_to_tell": 2}, "on_each_pair's_order": {"agree": 9, "disagree": 0, "too_close_to_tell": 1}}, "r²SCAN against HSE06": {"on_each_atom's_sign": {"agree": 3, "disagree": 0, "too_close_to_tell": 2}, "on_each_pair's_order": {"agree": 9, "disagree": 0, "too_close_to_tell": 1}, "mean_difference": 0.004, "mean_absolute_difference_as_percent_of_the_mean_size": 3.4, "mean_absolute_difference_in_changes_between_atoms_as_percent_of_their_mean_size": 2.5}, "PBEsol against HSE06": {"on_each_atom's_sign": {"agree": 3, "disagree": 0, "too_close_to_tell": 2}, "on_each_pair's_order": {"agree": 9, "disagree": 0, "too_close_to_tell": 1}, "mean_difference": -0.01, "mean_absolute_difference_as_percent_of_the_mean_size": 8.6, "mean_absolute_difference_in_changes_between_atoms_as_percent_of_their_mean_size": 7.7}}, "PBEsol's initial-state shifts of all the O atoms, with no hole": [{"layer": "amorphous SiO₂", "bonded_to": "one H and one Si", "atoms": 1, "mean_eV": -0.59}, {"layer": "amorphous SiO₂", "bonded_to": "two Si", "atoms": 68, "mean_eV": 0.04, "range_eV": [-0.26, 0.36]}], "median minutes for one hole on 32 CPUs, with each functional starting from the last one's orbitals": {"PBEsol": 3.6, "r²SCAN": 4.4, "HSE06": 26.0}, "run_times": ["single points of the ground state in VASP, in PBEsol, then r²SCAN, then HSE06 (208 atoms): 1,834 s on 32 vCPUs (AMD EPYC).", "single points with a core hole in VASP, in PBEsol, then r²SCAN, then HSE06, 5 runs (208 atoms): 1,524 to 2,928 s each on 32 vCPUs (AMD EPYC, Intel Xeon)."]}